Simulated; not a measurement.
{"formula": "Cr3Ir", "space_group": "Pm-3n", "property": "relaxed structure and ground state", "method": {"name": "B3LYP", "program": "dft", "in_general": "The crystal is relaxed with density functional theory in a plane-wave PAW code, using B3LYP, a hybrid functional that was fitted to molecules, with a fifth of exact exchange, with spin. DFT starts from a learned potential's guess (PET-MAD or PET-OMat) where that lies near the starting structure, and from the starting structure too where the guess goes far. A few collinear magnetic orders are tried wherever a moment survives, and the relaxation keeps the starting symmetry unless such an order lowers it. All this is at 0 K, for perfectly ordered crystals, without zero-point energy, spin–orbit coupling, a Hubbard U or long-range dispersion forces. Here r²SCAN relaxes each crystal first and searches its magnetic orders. B3LYP then relaxes it again on a coarser k-mesh, and its energy is corrected to the usual mesh by the change that r²SCAN shows between the two. In HSE06, where we tested it, that leaves an error of about 2 meV per atom in an insulator, and up to 20 in a metal. Where both functionals give a crystal no moments and a gap of over 0.15 eV, and r²SCAN shows that the coarser mesh displaces its structure, that is corrected in the same way.", "caveats": ["In a magnetic alloy or element, B3LYP has several states of the d orbitals, and one of lower symmetry may lie below this one. In our tests in HSE06 one did in four of eight such metals, by 0.04 to 0.21 eV per atom."]}, "notes": ["B3LYP began from r²SCAN's result, and ran on a coarser k-mesh. Its energy is corrected to the usual mesh by the change that r²SCAN shows between the two, which in a metal leaves it uncertain by 5 to 20 meV per atom."], "structure": {"cell": {"a": 4.901}, "sites": [["Cr", "6c", 0.25, 0, 0.5], ["Ir", "2a", 0, 0, 0]], "relaxed_in": "B3LYP", "starting_structure": "a measured one from the Crystallography Open Database", "before_relaxation": {"space_group": "Pm-3n", "cell": {"a": 4.685}, "sites": [["Cr", "6c", 0.25, 0, 0.5], ["Ir", "2a", 0, 0, 0]]}}, "values": {"volume_Å3_per_atom": 14.72, "density_g_per_cm3": 9.82, "formation_energy_eV_per_atom": 0.015, "band_gap_eV": 0.0, "magnetic_order": "ferrimagnetic", "net_spin_moment_μB_per_formula_unit": 0.11, "largest_atomic_spin_moment_μB": 3.04}, "measured": ["Measured at an unlisted temperature: a = 4.685 Å (Flükiger et al., Journal of Physics and Chemistry of Solids 32, 459, 1971; COD 1524369). The relaxed volume is 14.5% larger."], "notes_on_the_results": {"notes": ["Relaxed Cr₃Ir: space group Pm-3n, 8 atoms in the primitive cell, 14.72 Å³ per atom, 9.82 g/cm³", "Neighbours: Cr has 10 Cr (2 at 2.45 and 8 at 3.00 Å) and 4 Ir at 2.74 Å. Ir has 12 Cr at 2.74 Å [icosahedron].", "Formation energy: 0.015 eV per atom, from antiferromagnetic bcc Cr (space group Im-3m) and fcc Ir (space group Fm-3m).", "Magnetism: ferrimagnetic, with a net moment of 0.11 μB per formula unit (μ₀M = 0.021 T). Its opposed Cr moments are equal, as in an antiferromagnet, and it counts as ferrimagnetic only because the cell that was calculated lacks the symmetry that relates their sites in the structure above. Spins are opposed in all of the Cr–Cr pairs at 2.45 Å and in half at 3.00 Å. The moments within atomic spheres, whose radii are about 0.4 of each atom's shortest bond and so grow with it, are Cr 3.04 and −3.00; Ir 0.05 μB. This order is the lowest that a search in r²SCAN found from 31 collinear starts. In r²SCAN itself, the best order with opposed spins lies 231 meV per Cr below parallel spins.", "A second start, with a U on the open shells, didn't converge in at least one of the states that were compared. So a lower state may have been missed, which can lie 0.2 eV per atom below this one. In a magnetic alloy or element, B3LYP has several states of the d orbitals, and one of lower symmetry may lie below this one. In our tests in HSE06 one did in four of eight such metals, by 0.04 to 0.21 eV per atom.", "This order strains the crystal by up to 0.3% and shifts atoms by up to 0.04 Å, which is averaged out in the structure above.", "r²SCAN had relaxed the crystal to 13.11 Å³ per atom.", "Band gap (B3LYP): none, so it is a metal."]}, "run_times": {"this_calculation": ["r²SCAN single point, 35 runs (8 atoms): from 5 s to 67 s (both of those: 500 k-points, spin-polarised, light settings) on 4 vCPUs, summing to 12 min.", "r²SCAN single point, 7 runs (spin-polarised): from 8 s (16 atoms, 6×6×6 k-mesh, light settings) to 30 s (16 atoms, 250 k-points, light settings) on 16 vCPUs, summing to 99 s.", "r²SCAN relaxation, 7 runs (spin-polarised): from 5 s (8 atoms, 500 k-points, 5 steps) to 55 s (16 atoms, 6×6×6 k-mesh, 9 steps) on 16 vCPUs (AMD EPYC), summing to 2.7 min.", "B3LYP single point, 6 runs (8 atoms, 128 k-points, spin-polarised): 61 s to 5.1 min each on 16 vCPUs (AMD EPYC), summing to 15 min.", "B3LYP single point, with its SCF unconverged, 2 runs (8 atoms, 128 k-points, spin-polarised): 27 to 45 s each on 16 vCPUs (AMD EPYC).", "B3LYP relaxation (8 atoms, 128 k-points, spin-polarised, 6 steps): 11 min on 16 vCPUs (AMD EPYC).", "B3LYP relaxation, with its SCF unconverged, 2 runs (8 atoms, 128 k-points, spin-polarised): 42 to 49 s each on 16 vCPUs.", "Together these used 9.4 vCPU-hours."]}}